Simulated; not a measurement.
{"series": "Al on Ga in α-Ga₂O₃", "what_changes": "the dopant's concentration, and with it the shape of its ordered array", "about": "These values are gathered from the members' own records, and the series may have further members that aren't given here. A pair of members is compared in the methods that have both. The methods disagree on it if two put it in opposite orders, each by more than any stated margin, and it's otherwise too close to tell if one is within that margin. Signs are counted likewise. A percentage is null where the mean size is within the margin. Agreement between methods doesn't show that they're right.", "quantities": [{"quantity": "free electrons for each dopant, with holes negative", "methods_and_checks": ["Plane-wave PAW calculations in VASP 6.6.1 (our patched build) of ordered supercells with the undoped lattice, on r²SCAN's structures (with rVV10 in a layered host), with no spin–orbit coupling. Our own script unfolds their bands onto the host's."], "members": [{"member": "1.56% of the Ga sites (6.5×10²⁰ cm⁻³)", "r²SCAN": 0.0, "TASK": 0.0, "LAK": 0.0}, {"member": "3.12% of the Ga sites (1.3×10²¹ cm⁻³)", "HSE06": 0.0, "r²SCAN": 0.0, "TASK": 0.0, "LAK": 0.0}, {"member": "6.25% of the Ga sites (2.6×10²¹ cm⁻³)", "HSE06": 0.0, "r²SCAN": 0.0, "TASK": 0.0, "LAK": 0.0}], "agreement": {"margin": 0.15, "all methods": {"on_each_member's_sign": {"agree": 0, "disagree": 0, "too_close_to_tell": 3}, "on_each_pair's_order": {"agree": 0, "disagree": 0, "too_close_to_tell": 3}}, "TASK against r²SCAN": {"on_each_member's_sign": {"agree": 0, "disagree": 0, "too_close_to_tell": 3}, "on_each_pair's_order": {"agree": 0, "disagree": 0, "too_close_to_tell": 3}, "mean_difference": 0.0, "mean_absolute_difference_as_percent_of_the_mean_size": null, "mean_absolute_difference_in_changes_between_members_as_percent_of_their_mean_size": null}, "LAK against r²SCAN": {"on_each_member's_sign": {"agree": 0, "disagree": 0, "too_close_to_tell": 3}, "on_each_pair's_order": {"agree": 0, "disagree": 0, "too_close_to_tell": 3}, "mean_difference": 0.0, "mean_absolute_difference_as_percent_of_the_mean_size": null, "mean_absolute_difference_in_changes_between_members_as_percent_of_their_mean_size": null}, "HSE06 against r²SCAN": {"on_each_member's_sign": {"agree": 0, "disagree": 0, "too_close_to_tell": 2}, "on_each_pair's_order": {"agree": 0, "disagree": 0, "too_close_to_tell": 1}, "mean_difference": 0.0, "mean_absolute_difference_as_percent_of_the_mean_size": null, "mean_absolute_difference_in_changes_between_members_as_percent_of_their_mean_size": null}}}, {"quantity": "the gap between the cell's own filled and empty bands, at the undoped lattice, in eV", "methods_and_checks": ["Plane-wave PAW calculations in VASP 6.6.1 (our patched build) of ordered supercells with the undoped lattice, on r²SCAN's structures (with rVV10 in a layered host), with no spin–orbit coupling. Our own script unfolds their bands onto the host's. It's over the k-points that were run, and counts the dopant's own bands. It's negative where they overlap, and isn't given where the carriers are clearly free or a band is partly filled. "], "members": [{"member": "1.56% of the Ga sites (6.5×10²⁰ cm⁻³)", "r²SCAN": 3.526, "TASK": 4.589, "LAK": 3.846}, {"member": "3.12% of the Ga sites (1.3×10²¹ cm⁻³)", "HSE06": 4.641, "r²SCAN": 3.542, "TASK": 4.611, "LAK": 3.86}, {"member": "6.25% of the Ga sites (2.6×10²¹ cm⁻³)", "HSE06": 4.673, "r²SCAN": 3.577, "TASK": 4.652, "LAK": 3.889}], "agreement": {"margin": 0.01, "all methods": {"on_each_member's_sign": {"agree": 3, "disagree": 0}, "on_each_pair's_order": {"agree": 3, "disagree": 0}}, "TASK against r²SCAN": {"on_each_member's_sign": {"agree": 3, "disagree": 0}, "on_each_pair's_order": {"agree": 3, "disagree": 0}, "mean_difference": 1.07, "mean_absolute_difference_as_percent_of_the_mean_size": 30.1, "mean_absolute_difference_in_changes_between_members_as_percent_of_their_mean_size": 23.5}, "LAK against r²SCAN": {"on_each_member's_sign": {"agree": 3, "disagree": 0}, "on_each_pair's_order": {"agree": 3, "disagree": 0}, "mean_difference": 0.317, "mean_absolute_difference_as_percent_of_the_mean_size": 8.9, "mean_absolute_difference_in_changes_between_members_as_percent_of_their_mean_size": 15.7}, "HSE06 against r²SCAN": {"on_each_member's_sign": {"agree": 2, "disagree": 0}, "on_each_pair's_order": {"agree": 1, "disagree": 0}, "mean_difference": 1.1, "mean_absolute_difference_as_percent_of_the_mean_size": 30.8, "mean_absolute_difference_in_changes_between_members_as_percent_of_their_mean_size": 8.6}}}, {"quantity": "the change in the gap between the host's band edges, at the undoped lattice, in eV", "methods_and_checks": ["Plane-wave PAW calculations in VASP 6.6.1 (our patched build) of ordered supercells with the undoped lattice, on r²SCAN's structures (with rVV10 in a layered host), with no spin–orbit coupling. Our own script unfolds their bands onto the host's. None of these functionals has the carriers' dynamical screening, which narrows a real doped crystal's gap, and only the hybrid has part of their exchange. The gap's narrowing by carriers missed our check: for Si in β-Ga₂O₃ and Zn in GaAs, HSE06 gave only about 12% of that inferred from measurements, and the meta-GGAs about 5%. For 11 isovalent dopants in tetrahedral hosts and In₂O₃, HSE06's change of gap, with the lattice free, always had the measured sign, and a median error of 0.02 eV, or 18% (15 to 34% in the meta-GGAs). It missed our check on the differences between one host's dopants. The array's shape matters. For 147 dopants in two shapes of cell, scaled to one concentration, r²SCAN's change of gap differed by a median of 0.012 eV (28% of it), and for one in ten by over 0.04 eV, or more than its own size. The edges are the host's own, at 0.45 of the way from Γ to X and at Γ, and each is the mean of any states that the dopant splits, at one k-point of the cell. Its own states, a split-off one or another valley may lie further into the gap."], "members": [{"member": "1.56% of the Ga sites (6.5×10²⁰ cm⁻³)", "r²SCAN": 0.015, "TASK": 0.017, "LAK": 0.013}, {"member": "3.12% of the Ga sites (1.3×10²¹ cm⁻³)", "HSE06": 0.027, "r²SCAN": 0.031, "TASK": 0.034, "LAK": 0.027}, {"member": "6.25% of the Ga sites (2.6×10²¹ cm⁻³)", "HSE06": 0.059, "r²SCAN": 0.066, "TASK": 0.074, "LAK": 0.059}], "agreement": {"margin": 0.01, "all methods": {"on_each_member's_sign": {"agree": 3, "disagree": 0}, "on_each_pair's_order": {"agree": 3, "disagree": 0}}, "TASK against r²SCAN": {"on_each_member's_sign": {"agree": 3, "disagree": 0}, "on_each_pair's_order": {"agree": 3, "disagree": 0}, "mean_difference": 0.00433, "mean_absolute_difference_as_percent_of_the_mean_size": 11.6, "mean_absolute_difference_in_changes_between_members_as_percent_of_their_mean_size": 11.8}, "LAK against r²SCAN": {"on_each_member's_sign": {"agree": 3, "disagree": 0}, "on_each_pair's_order": {"agree": 3, "disagree": 0}, "mean_difference": -0.00433, "mean_absolute_difference_as_percent_of_the_mean_size": 11.6, "mean_absolute_difference_in_changes_between_members_as_percent_of_their_mean_size": 9.8}, "HSE06 against r²SCAN": {"on_each_member's_sign": {"agree": 2, "disagree": 0}, "on_each_pair's_order": {"agree": 1, "disagree": 0}, "mean_difference": -0.0055, "mean_absolute_difference_as_percent_of_the_mean_size": 11.3, "mean_absolute_difference_in_changes_between_members_as_percent_of_their_mean_size": 8.6}}}, {"quantity": "the change in the gap once the lattice is free, in eV", "methods_and_checks": ["Plane-wave PAW calculations in VASP 6.6.1 (our patched build) of ordered supercells with the undoped lattice, on r²SCAN's structures (with rVV10 in a layered host), with no spin–orbit coupling. Our own script unfolds their bands onto the host's. None of these functionals has the carriers' dynamical screening, which narrows a real doped crystal's gap, and only the hybrid has part of their exchange. The gap's narrowing by carriers missed our check: for Si in β-Ga₂O₃ and Zn in GaAs, HSE06 gave only about 12% of that inferred from measurements, and the meta-GGAs about 5%. For 11 isovalent dopants in tetrahedral hosts and In₂O₃, HSE06's change of gap, with the lattice free, always had the measured sign, and a median error of 0.02 eV, or 18% (15 to 34% in the meta-GGAs). It missed our check on the differences between one host's dopants. The array's shape matters. For 147 dopants in two shapes of cell, scaled to one concentration, r²SCAN's change of gap differed by a median of 0.012 eV (28% of it), and for one in ten by over 0.04 eV, or more than its own size. The edges are the host's own, at 0.45 of the way from Γ to X and at Γ, and each is the mean of any states that the dopant splits, at one k-point of the cell. Its own states, a split-off one or another valley may lie further into the gap. To that is added the undoped host's change of gap, in r²SCAN, under the strain that would free the doped cell."], "members": [{"member": "1.56% of the Ga sites (6.5×10²⁰ cm⁻³)", "r²SCAN": 0.037, "TASK": 0.039, "LAK": 0.036}, {"member": "3.12% of the Ga sites (1.3×10²¹ cm⁻³)", "HSE06": 0.072, "r²SCAN": 0.076, "TASK": 0.079, "LAK": 0.072}, {"member": "6.25% of the Ga sites (2.6×10²¹ cm⁻³)", "HSE06": 0.149, "r²SCAN": 0.156, "TASK": 0.163, "LAK": 0.149}], "agreement": {"margin": 0.01, "all methods": {"on_each_member's_sign": {"agree": 3, "disagree": 0}, "on_each_pair's_order": {"agree": 3, "disagree": 0}}, "TASK against r²SCAN": {"on_each_member's_sign": {"agree": 3, "disagree": 0}, "on_each_pair's_order": {"agree": 3, "disagree": 0}, "mean_difference": 0.004, "mean_absolute_difference_as_percent_of_the_mean_size": 4.5, "mean_absolute_difference_in_changes_between_members_as_percent_of_their_mean_size": 4.2}, "LAK against r²SCAN": {"on_each_member's_sign": {"agree": 3, "disagree": 0}, "on_each_pair's_order": {"agree": 3, "disagree": 0}, "mean_difference": -0.004, "mean_absolute_difference_as_percent_of_the_mean_size": 4.5, "mean_absolute_difference_in_changes_between_members_as_percent_of_their_mean_size": 5.0}, "HSE06 against r²SCAN": {"on_each_member's_sign": {"agree": 2, "disagree": 0}, "on_each_pair's_order": {"agree": 1, "disagree": 0}, "mean_difference": -0.0055, "mean_absolute_difference_as_percent_of_the_mean_size": 4.7, "mean_absolute_difference_in_changes_between_members_as_percent_of_their_mean_size": 3.8}}}, {"quantity": "the lattice's mean linear strain over the dopants' density, in Å³", "methods_and_checks": ["r²SCAN in VASP 6.6.1 (our patched build): the stress of an ordered supercell, relaxed at the undoped lattice, over the host's stiffness. Against measured lattices, for 17 dopants in Si, Ge, diamond, GaAs, GaSb and two oxides, the median error in the strain over the dopants' density was 0.25 Å³, or 9%, with every sign right, which passed our check. In those oxides, Nb's in SrTiO₃ was 1% too large, and Sn's in In₂O₃ 37% too small. It has no layered host."], "members": [{"member": "1.56% of the Ga sites (6.5×10²⁰ cm⁻³)", "r²SCAN": -1.02}, {"member": "3.12% of the Ga sites (1.3×10²¹ cm⁻³)", "r²SCAN": -1.02}, {"member": "6.25% of the Ga sites (2.6×10²¹ cm⁻³)", "r²SCAN": -1.02}]}]}